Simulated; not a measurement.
{"formula": "Li3Tl3VCl8", "space_group": "R-3m", "property": "band gap", "method": {"name": "HSE06, without phonons or spin–orbit coupling, but for the values that name the coupling", "program": "dft", "known_error": "In our tests on 44 magnetic insulators of 3d metals, HSE06 missed the measured gap, mostly an edge of absorption, by 0.7 eV on average, and was usually too wide."}, "notes": ["The least direct gap is taken within one spin.", "HSE06's band edges were sought on its k-mesh, at points where the ground state's bands lie at or near their edges, and where its own levels pointed to a narrower gap. So a place that symmetry doesn't fix is usually taken from those bands, and is only rough.", "HSE06 can hold up moments and open a false gap in a compound that is really a metal, as many with one d electron or a mixed valence are.", "That is with the moments along c, and is only an estimate, since a magnet's band edges may be other states in the two methods.", "Coordinates of k are in the reciprocal axes of the conventional cell.", "The remaining notes are on the crystal's structure and ground state.", "r²SCAN+U+rVV10 can choose the wrong magnetic order, or give one to a crystal that really has none."], "caution": "The crystal's structure or ground state is in some doubt; see the notes after the results.", "values": {"band_gap_eV": 1.66, "gap_type": "indirect", "valence_top_at": "near k = (0.28, 0.28, 0)", "conduction_bottom_at": "Γ", "least_direct_gap_eV": 1.74, "least_direct_gap_at": "Γ", "band_gap_with_spin_orbit_eV": 1.53, "sizes_of_the_largest_moments_within_atomic_spheres_μB": {"V": 2.53}}, "structure": {"cell": {"a": 7.494, "c": 22.036}, "sites": [["Li", "9d", 0.5, 0, 0.5], ["Tl", "9e", 0.5, 0, 0], ["V", "3b", 0, 0, 0.5], ["Cl", "6c", 0, 0, 0.2294], ["Cl", "18h", 0.163, 0.837, 0.5623]], "relaxed_in": "r²SCAN+U+rVV10 (U = 1 eV on V)", "starting_structure": "a calculated one from the Alexandria database"}, "ground_state": {"method": "r²SCAN+U+rVV10", "program": "dft", "energy_above_hull_meV_per_atom": 51, "band_gap_eV": 1.02, "band_gap_with_spin_orbit_eV": 0.88, "magnetic_order": "ferromagnetic", "kind_of_order_is_decided_in_this_method": false}, "notes_on_the_results": {"notes": ["Both edges belong to the majority spin.", "The gap with spin–orbit coupling is HSE06's, less the 0.13 eV that the coupling takes from the gap in r²SCAN+U+rVV10 on this structure.", "The remaining notes are on the crystal's structure and ground state.", "The magnetic order is undecided, since the lowest states are too close to rank with confidence. The spins lie 7.5 Å or more apart and hardly couple, so they would be paramagnetic at all but the lowest temperatures."]}, "run_times": {"this_property": ["HSE06 single point with band energies (15 atoms, 25 k-points, bands at 4 k-points, spin-polarised): 77 s on 16 vCPUs (Intel Xeon)."]}}